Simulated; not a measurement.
{"formula": "Y2Ti2O7", "space_group": "Fd-3m", "property": "the gap in a hybrid that is tuned to an exact condition in this crystal", "method": {"name": "an optimally tuned hybrid, starting from the crystal as relaxed in r²SCAN", "program": "Our DFT code; Quantum ESPRESSO 7.5 and the patched development version 8.0dev_s227 for the tuning; Wannier90 4.0.3", "run_in": "an optimally tuned hybrid with spin–orbit coupling", "in_general": "It is a PBE-based variant of Wing et al.'s hybrid (arXiv:2012.03278). Exact exchange has a share 1/ε∞ at long range. At short range it is tuned until removing an electron from a valence Wannier function costs its level's depth. Elements beyond Ni bring spin–orbit coupling. On 16 simple solids' measured cells, ours missed measured gaps by 0.13 eV on average, 0.4 at worst, allowing for omitted zero-point motion. Quantum ESPRESSO gives the energies, Wannier90 the function, pydefect the images' term and our DFT code the bands. Our own scripts find the share and the function's level and spread, and take spin–orbit coupling and off-mesh edges from a simpler hybrid.", "caveats": ["With r²SCAN's permittivity in place of a hybrid's, this version's gaps lay 0.1 eV under the published method's on average in 16 solids, and 0.3 eV under at most."]}, "notes": ["The crystal as relaxed in r²SCAN was calculated, with no atom moved, in a hybrid based on PBE whose share of exact exchange changes smoothly with the distance between electrons, from one value to another, and is half-way at 1.3 Å. That distance, set by a range parameter of 0.2 per bohr, is held fixed. Quantum ESPRESSO and Wannier90 tuned the share, and our DFT code gave the bands.", "The share at short range was tuned on a Wannier function of the topmost isolated valence bands (21 per formula unit), the one whose mean level was highest in a first trial. Its centre is at O, and its spread is 1.18 Å²."], "values": {"band_gap_by_the_optimally_tuned_hybrid_in_eV": 4.84, "excess_of_the_least_direct_gap_over_the_band_gap_by_the_optimally_tuned_hybrid_in_eV": 0, "tuned_share_of_exact_exchange_at_short_range_in_%": 23.2, "spread_of_the_Wannier_function_that_it's_tuned_on_in_Å²": 1.18}, "structure": {"origin_choice": 2, "cell": {"a": 10.095}, "sites": [["Y", "16c", 0, 0, 0], ["Ti", "16d", 0.5, 0.5, 0.5], ["O", "8a", 0.125, 0.125, 0.125], ["O", "48f", 0.4204, 0.125, 0.125]], "relaxed_in": "r²SCAN", "starting_structure": "a measured one from the Crystallography Open Database"}, "notes_on_the_results": {"notes": ["At long range the share is 18.6%, the inverse of the electronic permittivity, which by perturbation theory in r²SCAN is 5.38.", "In exact theory, taking an electron out of the highest filled level costs just that level's depth. A solid's bands are too spread out to show whether a hybrid obeys this, so it is asked of the function. In a cell of 88 atoms, with 0.38 eV added for the hole's periodic images, taking the electron out cost 0.01 eV more than the depth at a share of 23%, and 0.15 eV less than the depth at a share of 27%. A straight line through those gives the tuned share, 23.2%. An error of a tenth in the images' term would move that by 1.0 points.", "Band gap in the tuned hybrid, with spin–orbit coupling: 4.84 eV, direct, at Γ. Without the coupling the band gap is 4.85 eV, and indirect."]}, "run_times": {"this_calculation": ["Our DFT code, r²SCAN DFPT permittivity and Born charges with their ground state (22 atoms, 4×4×4 k-mesh, 6×6×6 k-mesh for the field's response in a reduced basis): 2.3 min on 16 vCPUs (Intel Xeon).", "pydefect, image-charge correction: 2 s on 4 vCPUs (AMD EPYC).", "Our DFT code, PBE-based global hybrid single point with band energies (22 atoms, 3×3×3 k-mesh, bands at 5 k-points): 50 s on 16 vCPUs (Intel Xeon).", "Our DFT code, range-separated hybrid single point (22 atoms, 3×3×3 k-mesh): 13 s on 16 vCPUs (AMD EPYC).", "Our DFT code, r²SCAN+SOC single point with band energies (22 atoms, 3×3×3 k-mesh, with a search for the band edges over many further k-points): 2.1 min on 16 vCPUs (AMD EPYC).", "Our DFT code, PBE-based global hybrid+SOC single point with band energies (22 atoms, 3×3×3 k-mesh, bands at 1 k-point): 2.3 min on 32 vCPUs (Intel Xeon)."]}}